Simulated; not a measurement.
{"formula": "SrAg3As2", "space_group": "C2/m", "property": "optical response and colour of a metal", "method": {"name": "r²SCAN", "program": "dft", "known_error": "In our tests on 21 metals, its reflectance near 633 nm missed the measured one by 4 percentage points in the median, but by 19 to 28 in copper, TiN and AuAl₂, and in an earlier test by 38 in VN."}, "notes": ["The spectrum is that of independent particles, without local fields or spin–orbit coupling. The free electrons' damping isn't calculated, but taken as 0.1 eV. The transitions between bands are smeared by 0.1 eV, and their lifetimes, which would smooth peaks and dips, are left out.", "A reflectance is a flat surface's at normal incidence, and the colour is that of its mirror reflection in daylight. They and ε are means over polarisations. The film is free-standing and has that mean ε, and the sunlight is AM1.5G. The sphere is far smaller than the wavelength, and a value for a range is a mean over photon energy.", "r²SCAN puts the filled d bands of Ag too high, so any transitions from them begin too low, in a true metal by some tenths of an eV.", "The lowest plasmon is taken as the first energy at which ε₁ rises through zero with an ε₂ under 2, or under 5 if that zero is sharp. The strongest peak of energy loss can lie far higher. Over 8 eV ε₁ often grazes zero, so the plasmon can be many eV wide, and another zero could have counted. Its energy hasn't been tested against measurement."], "structure": {"cell": {"a": 16.483, "b": 4.393, "c": 7.915, "beta": 115.71}, "sites": [["Sr", "4i", 0.1444, 0, 0.0617], ["Ag", "4i", 0.0538, 0, 0.3945], ["Ag", "4i", 0.3112, 0, 0.559], ["Ag", "4i", 0.4001, 0, 0.3186], ["As", "4i", 0.2012, 0, 0.7215], ["As", "4i", 0.4829, 0, 0.8274]], "relaxed_in": "r²SCAN", "starting_structure": "a calculated one from the Alexandria database"}, "values": {"unscreened_plasma_energy_of_free_electrons_eV": 2.36, "least_unscreened_plasma_energy_over_polarisations_eV": 1.51, "polarisation_of_plasmon_and_onset": "in the direction in which the crystal conducts best", "lowest_plasmon_eV": 12.61, "interband_onset_eV": null, "reflectance_percent": {"450 nm": 44, "550 nm": 41, "633 nm": 40, "650 nm": 40}, "permittivity_at_633_nm": {"ε1": 10, "ε2": 12}, "interband_ε2": {"0.5 eV": 14, "0.75 eV": 8.6, "1 eV": 8.1, "1.25 eV": 8.5, "1.5 eV": 10, "2 eV": 12, "3 eV": 14, "5 eV": 7.7}, "colour_CIELAB": {"L*": 70, "a*": 1, "b*": -3, "C*": 3}, "sunlight_absorbed_by_an_opaque_piece_percent": 59, "daylight_through_a_10_nm_film_percent": 32, "width_of_hyperbolic_range_eV": 0.0, "absorption_of_a_small_sphere_in_water_um2_per_um3": {"400 to 700 nm": 11, "700 to 1350 nm": 4.8}, "mean_interband_ε2_from_800_to_2500_nm": 9.2}, "ground_state": {"method": "r²SCAN", "program": "dft", "energy_above_hull_meV_per_atom": 29, "magnetic_order": "none"}, "notes_on_the_results": {"notes": ["The free electrons' plasma energy is 2.36 eV (2.8 along b, 2.5 at 10° from c and 1.5 nearly perpendicular to the bc plane). The plasmon is given for light polarised in the direction in which the crystal conducts best. That polarisation's ε₁ first rises through zero at 0.88 eV, but with an ε₂ of 6.4 that is too damped to count as a plasmon. The lowest zero that is sharp, or has little loss, is the plasmon at 12.61 eV.", "Up to 8 eV, the mean ε₂ of the transitions between bands has a local peak of 14 at 2.8 eV. For light polarised in the direction in which the crystal conducts best, the ε₂ of the transitions between bands is already over 1 at 0.3 eV, the lowest energy that is looked at, so no onset is given. A clear window, in which it stays under 1 just above the plasmon, is looked for only where the plasmon lies under 5 eV.", "At 633 nm, by axis, ε is 6.7 + 9.1i along b, 10 + 20i at 9° from c and 13 + 8.5i nearly perpendicular to the bc plane. Depending on the polarisation, the reflectance runs from 34 to 49%, a contrast of 14 points by the unrounded values.", "Between 0.5 and 5 eV, a small sphere of it in water absorbs with its most prominent peak at 0.82 eV, where its cross-section for each volume is 6.5 μm² per μm³ and ε is −2.3 + 7.1i for the polarisation that absorbs most. By 5 eV that cross-section has risen further, to 62. The sphere's plasmon needs ε₁ near −3.5 and a small ε₂.", "From 2.80 eV to 4.99 eV, ε₁ is negative for one polarisation and positive for another, and that is the widest of several such stretches. But to count as hyperbolic it has to be larger in size than ε₂ in both, and no such range is 0.05 eV wide. Within that stretch it comes nearest at 3.32 eV, where ε is −3.6 + 11i at 6° from c and 5.8 + 12i along b."]}, "run_times": {"this_property": ["r²SCAN single point with independent-particle optics (12 atoms, 240 k-points, 60-point k-mesh for the optics, 182 bands, k·p interpolation between the k-points): 35 s on 16 vCPUs (AMD EPYC)."]}}